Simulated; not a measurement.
{"formula": "K3Pr2HoSe6", "space_group": "C2/m", "property": "band gap", "method": {"name": "HSE06, without phonons or spin–orbit coupling", "program": "our DFT code", "known_error": "In our tests on six semiconductors with 4f electrons in the core, HSE06's gap was narrower than the measured one, mostly an edge of absorption, by 0.35 eV on average and by up to 0.6."}, "notes": ["Real 4f levels can lie within the gap, and absorb light below it.", "Coordinates of k are in the reciprocal axes of the conventional cell.", "The remaining notes are on the crystal's structure and ground state.", "Pr and Ho are calculated as trivalent, with their 4f electrons held in the core, so those moments and levels are left out. Their PAW files are pslibrary's, regenerated with an added f projector that was set by agreement with VASP."], "values": {"band_gap_eV": 2.65, "gap_type": "indirect", "valence_top_at": "Γ", "conduction_bottom_at": "zone-boundary point k = (0, 1, 0)", "least_direct_gap_eV": 3.09, "least_direct_gap_at": "zone-boundary point k = (0.5, 0.5, −0.5)"}, "structure": {"cell": {"a": 7.416, "b": 12.846, "c": 7.961, "beta": 108.11}, "sites": [["K", "2a", 0, 0, 0], ["K", "4g", 0, 0.3312, 0], ["Pr", "4h", 0, 0.1664, 0.5], ["Ho", "2d", 0, 0.5, 0.5], ["Se", "4i", 0.2491, 0, 0.713], ["Se", "8j", 0.2318, 0.3389, 0.7125]], "relaxed_in": "r²SCAN+rVV10", "starting_structure": "a calculated one from the Alexandria database"}, "ground_state": {"method": "r²SCAN+rVV10", "program": "our DFT code", "energy_above_hull_meV_per_atom": 5, "band_gap_eV": 2.18, "magnetic_order_without_4f_moments": "none"}, "run_times": {"this_property": ["Our DFT code, HSE06 single point with band energies (12 atoms, 3×3×3 k-mesh, bands at 5 k-points): 2.5 min on 16 vCPUs (Intel Xeon)."]}}